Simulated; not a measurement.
{"defect": "a vacancy of O", "passivant": "N", "place": "0.5 Å into the amorphous La₂O₃ from interface 1, amorphous La₂O₃ under amorphous SiO₂", "stack": "amorphous La₂O₃ on amorphous SiO₂", "series": ["the passivants of one O vacancy (at O64, a vacancy of O) in a stack of amorphous La₂O₃ on amorphous SiO₂, by the passivant"], "model": "The clean cell has 195 atoms and is 11.0 × 11.0 Å in the plane. It repeats 13 Å of amorphous La₂O₃ and 13 Å of amorphous SiO₂, with no vacuum. The periodic stack has 13 Å of amorphous La₂O₃ and 13 Å of amorphous SiO₂, with two abrupt interfaces and no hydrogen. Both glasses were melted and quenched together, with walls to keep their cations from mixing, on the learned potential NEP89, and then annealed on the learned potential PET-MAD, while a restraint kept the layers from polarising along the normal. This one was chosen from 8 that r²SCAN relaxed, by their energies, gaps, built-in fields and odd coordinations. r²SCAN aged it by keeping whichever of 280 local disturbances lowered it, and relaxed its atoms and its period at a fixed area. It is one model of many possible local structures.", "method": "Plane-wave PAW DFT in our DFT code, with waves that fade out about a cutoff of 510 eV and end at 561, the one k-point (¼, ¼, ¼) and 0.01 eV of Gaussian smearing. The meta-GGA r²SCAN and the screened hybrid HSE06 each relaxed all the atoms, at a fixed lattice. The learned potential PET-MAD, which knows no charge, relaxed 44 starts of the bare defect and 44 with the passivant, and proposed their forms. Rough neutral single points, and then the relaxed states' orbitals, suggested which charges could be stable with the Fermi level between about -1.6 and 5.4 eV on HSE06's scale below. No charge past ±4 was tried, nor past ±2 in a cell that differs from the clean one only by an O atom or an added H. This case is an exception, as its search went on to +5. r²SCAN relaxed the likeliest forms, and any that were built by rule, with the charge +2, +1, 0, −1 or −2 when bare and +5, +3, +2, +1, 0 or −1 with the passivant. In each charge that the bare defect or the passivated one held, it also relaxed any new form among the lowest two that another learned potential found from those forms and 32 or more distortions. For the bare and the passivated defect that search had two rounds, whose starts and forms are counted together, repeats included. The second had more and other distortions, and handed up to twice as many forms to r²SCAN. There were also starts with the guest bonded to nearby O atoms, as nitrite, sulfite or selenite, and with any H of its own as a proton beside it. HSE06 relaxed the lowest of them, and further starts. Each charge's lowest state was then solved again with a free spin and a search for lower electronic states. A charge counts only if it stays at the defect, and its periodic images are removed by this study's own solution of Komsa and Pasquarello's model for layered dielectrics. The single points are only of the charges that HSE06 holds. So small a cell can't show a shallow level. A layer's band edges are calculated apart, in the same functional on a k-mesh, and lined up by the potential at its inner atoms. They are the bulk material's, and lack a thin layer's confinement, though a monolayer's are those of the lone sheet. A crystal's have r²SCAN's shift from spin–orbit coupling, which nothing else has, and a glass's lie in the tails of its bands. No energy has vibrations or temperature.", "known_errors": "Against 10 measured activation energies of H₂'s reaction with dangling bonds and of the H's loss, with zero-point terms, HSE06 was 0.35 eV off on average (16% of their size). That missed our marks, but beat predicting no change between like cases. The others' mean misses were: HISS 0.36 eV (17%), r²SCAN 0.39 eV (18%). At the Si and Ge of a channel, its barriers counted from H₂ in the gas were on average 0.33 eV too low (21%), and its energies to free an H atom 0.48 eV too high (18%). Some of the measured barriers count from H₂ dissolved in the oxide, which could move that first error by 0.1 eV (6%) either way. Those are all in Si, SiGe, SiC or SiO₂, and no other material's, passivant's or step's energy was checked. r²SCAN's anharmonic X–H stretches were on average 2.6% from 12 measured ones, some of them on free surfaces. That failed our check, as it did no better between like cases than predicting no change. Against 10 measured levels of dangling bonds at Si and SiC under SiO₂, HSE06 was 0.58 eV off on average (28% of the gap). That failed our check, as it did no better between like cases than predicting no change. On Si its +1/0 levels were on average 0.31 eV too low (28%), and its 0/−1 levels 0.13 eV too high (12%). On SiC those of a C adatom over a second-layer C, which may not be the measured centre, were 2.01 eV too high (62%). Against 46 measured levels of main-group defects in bulk crystals, placed in the middle of such stacks' channels, HSE06 gave a value for 43, and was 0.13 eV off on average (7% of the gap). That missed our marks, but beat predicting no change between like cases. Against 24 measured levels of transition metals placed likewise, HSE06 was 0.18 eV off on average (13% of the gap). That passed our check. Against 9 measured levels in insulators, which are less surely assigned, HSE06 gave a value for 7, and was 0.54 eV off on average (8% of the insulator's calculated gap), mostly too low. That missed our marks, but beat predicting no change between like cases. Against 36 measured valence offsets at insulators, HSE06 was 0.73 eV off on average (36% of their size), mostly too low. That missed our marks, but beat predicting no change between like cases. HSE06's isotropic hyperfine couplings were a median of 22% from 9 measured ones. That missed our marks, but beat predicting no change between like cases. A 4×4 k-mesh moved r²SCAN's formation energies of seven defects by up to 0.03 eV (about 1%) in a stack on Si that is 12 Å wide, and a Si vacancy's by 0.18 eV (about 5%) in one of 11 Å. The search for forms had one round unless the method says two, and it can miss a lower one, above all in a glass. After one round, a harder search put some charge over 0.1 eV lower in r²SCAN in 18 of 70 random defects, by 0.55 eV on average (19% of those formation energies) and up to 1.3. After two, a third round did so in 8 of 50 others, by 0.47 eV on average (23% of those formation energies) and up to 1.0. A state with fewer than two unpaired electrons had our DFT code's light search for lower electronic states, and its standard one lowered none of 180 such states. In 139 defects, VASP's r²SCAN levels on the same structures differed by 0.02 eV on average (0.8% of the first layer's HSE06 gap). In 73 cases drawn at random, a wider search from another seed found a passivated form over 0.1 eV lower in r²SCAN for 21, by up to 3.44 eV (74% of its binding energy). In 69 cases, VASP's r²SCAN binding energy on the same structures differed by 0.03 eV on average (0.5%).", "notes": ["Bare: In r²SCAN charge +2 lies 3.99 eV lower, by its relaxation alone, once the defect has moved to a site nearby, which isn't counted here.", "Bare: In charge 0 the atoms ended in different forms in HSE06 and r²SCAN, so part of their difference is one of structure.", "Bare: No vacancy was annealed. An ionic glass can close up around an ionised one, so charge +2 may reach lower forms, which would raise its levels. In two bulk cells of amorphous IGZO, anneals gained 0.5 to 0.9 eV, though much of that may have been the glass's own ageing.", "Bare: A level within about 1 eV of an edge of amorphous La₂O₃ may be that of a carrier which the glass traps by itself, beside the defect.", "With the passivant: In HSE06 the search found a lower electronic state for charge +3, whose energy is given without a relaxation of its own.", "With the passivant: In HSE06 these atoms have left their sites in the clean stack, by up to 1.6 Å: in charge +3 and +2, O190. The energies and levels of such a charge include that rearrangement.", "With the passivant: In charge 0 the atoms ended in different forms in HSE06 and r²SCAN, so part of their difference is one of structure.", "With the passivant: A level within about 1 eV of an edge of amorphous La₂O₃ may be that of a carrier which the glass traps by itself, beside the defect.", "With the passivant: In TASK charge +3 has another spin than in HSE06.", "Bare: In HSE06's charge +2 and +1 the atoms that have moved or rebonded reach nearly or right across the cell, so that form may need its own periodic images."], "conventions": "Edges, levels and orbitals count from each functional's own valence edge of amorphous La₂O₃, where that layer comes nearest to the bare defect. A built-in field makes that edge vary with depth, which moves any energy that changes the charge. A binding energy is what it takes to remove the passivant, and a reaction energy is negative where passivation gives energy off. An energy at an edge or at mid-gap has the Fermi level there in amorphous La₂O₃, and each defect in its lowest held charge. Atoms keep their numbers in the clean stack, added ones follow those, and z runs across the layers. Each near atom is at its periodic image nearest the defect, so a bond may cross the cell's edge. An IAO charge is an atom's charge in our DFT code's intrinsic atomic orbitals.", "band_edges_eV": {"HSE06": {"amorphous La₂O₃": {"valence": 0.0, "conduction": 4.72}, "amorphous SiO₂": {"valence": -2.06, "conduction": 5.41}}, "HISS": {"amorphous La₂O₃": {"valence": 0.0, "conduction": 5.35}, "amorphous SiO₂": {"valence": -2.34, "conduction": 6.21}}, "TASK": {"amorphous La₂O₃": {"valence": 0.0, "conduction": 4.85}, "amorphous SiO₂": {"valence": -2.12, "conduction": 6.38}}, "r²SCAN": {"amorphous La₂O₃": {"valence": 0.0, "conduction": 3.73}, "amorphous SiO₂": {"valence": -1.85, "conduction": 4.51}}}, "binding_energy_eV": {"against a free N atom": {"with both in charge +1": {"HSE06": 5.07, "HISS": 5.02, "r²SCAN": 4.97}, "with both in charge 0": {"HSE06": 4.87, "HISS": 4.96, "r²SCAN": 5.07}, "at the conduction edge": {"HSE06": 7.94, "HISS": 8.06, "r²SCAN": 7.77}}}, "effect on the gap of amorphous La₂O₃": {"bare, it has a deep level in the gap; with the passivant, it has a deep level in the gap, though the search didn't reach charge +5, which may be lower": ["HSE06", "HISS", "TASK", "r²SCAN"]}, "lowest_held_charges_as_the_Fermi_level_rises_through_that_gap": {"passivated": {"HSE06": ["+3", "+2", "+1", "−1"], "HISS": ["+3", "+2", "+1", "−1"], "TASK": ["+2", "+1", "−1"], "r²SCAN": ["+2", "+1", "−1"]}}, "charge_transition_levels_eV": {"bare": {"+1/0": {"HSE06": 2.14, "HISS": 2.63, "TASK": 2.27, "r²SCAN": 1.59}}, "passivated": {"+3/+2": {"HSE06": 0.25, "HISS": 0.55, "TASK": -0.45}, "+2/+1": {"HISS": 2.18, "TASK": 0.88, "r²SCAN": 0.9}, "+1/0, which are never the lowest together in HSE06": {"HSE06": 2.35, "HISS": 2.69, "TASK": 1.68, "r²SCAN": 1.49}, "+1/−1": {"HSE06": 2.0, "HISS": 2.48, "TASK": 1.39, "r²SCAN": 1.26}, "0/−1, which are never the lowest together in HSE06": {"HISS": 2.26, "TASK": 1.11, "r²SCAN": 1.03}}}, "agreement_of_the_functionals": {"spread_of_the_binding_energy_at_mid-gap": "0.52 eV, or 9% of HSE06's binding energy", "all_give_the_reaction_with_the_elements_one_sign": true}, "bare_at_mid-gap_in_HSE06": [{"charge": "0", "net_spin_moment_mu_B": 0, "atoms": [{"atom": "Si107", "bonds_angstrom": {"O38": 1.682, "O185": 1.693, "O180": 1.702, "La1": 3.331}, "bond_angles_degrees": [93.0, 94.9, 99.3, 110.6, 120.2, 136.1], "iao_charge": 1.02, "iao_charge_in_the_clean_stack": 1.77}, {"atom": "La1", "bonds_angstrom": {"O126": 2.206, "O167": 2.315, "O70": 2.371, "O157": 2.556, "O84": 2.778, "Si107": 3.331}, "iao_charge": 0.97, "iao_charge_in_the_clean_stack": 1.08}, {"atom": "La34", "bonds_angstrom": {"O89": 2.226, "O190": 2.421, "O62": 2.459, "O63": 2.511, "O45": 2.544, "O126": 2.92}, "iao_charge": 1.14, "iao_charge_in_the_clean_stack": 1.2}, {"atom": "La8", "bonds_angstrom": {"O132": 2.29, "O153": 2.316, "O66": 2.372, "O178": 2.464, "O81": 2.744, "O56": 2.755}, "iao_charge": 1.09, "iao_charge_in_the_clean_stack": 1.1}, {"atom": "O168", "bonds_angstrom": {"La12": 2.325, "La3": 2.566, "La19": 2.602, "La11": 2.673}, "bond_angles_degrees": [91.0, 92.7, 101.6, 107.3, 118.9, 137.1], "iao_charge": -0.78, "iao_charge_in_the_clean_stack": -0.77}, {"atom": "O195", "bonds_angstrom": {"La16": 2.285, "La22": 2.346, "La3": 2.35}, "bond_angles_degrees": [102.2, 112.0, 145.6], "iao_charge": -0.71, "iao_charge_in_the_clean_stack": -0.72}, {"atom": "La10", "bonds_angstrom": {"O87": 2.26, "O56": 2.333, "O86": 2.372, "O75": 2.404, "O178": 2.574, "O81": 2.737}, "iao_charge": 1.07, "iao_charge_in_the_clean_stack": 1.1}, {"atom": "La16", "bonds_angstrom": {"O195": 2.285, "O76": 2.305, "O55": 2.423, "O137": 2.472, "O47": 2.482}, "iao_charge": 1.09, "iao_charge_in_the_clean_stack": 1.1}], "distances_across_the_defect_angstrom": {"Si107–La1": 3.33, "La1–La34": 4.04, "Si107–La34": 4.05}, "new_bonds_angstrom": {"La1–Si107": 3.33, "La8–O81": 2.74, "La19–O168": 2.6, "La34–O62": 2.46}, "broken_bonds_angstrom": {"La8–O168": 3.4, "La8–O195": 3.46, "La10–O195": 3.72, "La16–O87": 3.4, "La19–O177": 3.25, "La24–O62": 3.25}, "largest_move_of_a_host_atom_angstrom": {"beyond": 0.45}, "localised_orbitals": [{"eV": 1.1, "spin": "both", "filling": 1.0, "share_on_the_near_atoms": 0.94, "largest_shares": {"La1": 0.09, "O185": 0.09, "O38": 0.08}}], "included_correction_for_periodic_images_eV": 0.0}], "passivated_in_HSE06": [{"charge": "+3", "net_spin_moment_mu_B": 0, "atoms": [{"atom": "N196", "bonds_angstrom": {"O190": 1.215, "Si107": 1.851, "La1": 2.84}, "bond_angles_degrees": [110.7, 121.1, 128.1]}, {"atom": "La6", "bonds_angstrom": {"O76": 2.351, "O188": 2.382, "O53": 2.419, "O154": 2.449, "O39": 2.503, "O176": 2.832, "O138": 3.124}, "iao_charge": 1.26, "iao_charge_in_the_clean_stack": 1.23}, {"atom": "O137", "bonds_angstrom": {"La29": 2.339, "La16": 2.36, "La22": 2.548}, "bond_angles_degrees": [91.2, 97.0, 147.5], "iao_charge": -0.76, "iao_charge_in_the_clean_stack": -0.79}, {"atom": "La8", "bonds_angstrom": {"O132": 2.303, "O66": 2.331, "O153": 2.372, "O81": 2.626, "O178": 2.689, "O56": 2.692, "O195": 2.987}, "iao_charge": 1.11, "iao_charge_in_the_clean_stack": 1.1}, {"atom": "O168", "bonds_angstrom": {"La12": 2.293, "La19": 2.467, "La3": 2.565, "La11": 2.757}, "bond_angles_degrees": [91.3, 91.5, 103.4, 111.6, 121.3, 131.3], "iao_charge": -0.74, "iao_charge_in_the_clean_stack": -0.77}, {"atom": "La17", "bonds_angstrom": {"O146": 2.298, "O153": 2.346, "O142": 2.365, "O48": 2.461, "O54": 2.577, "O85": 2.676}, "iao_charge": 1.1, "iao_charge_in_the_clean_stack": 1.1}, {"atom": "O190", "bonds_angstrom": {"N196": 1.215, "La34": 2.692, "La5": 2.979}, "bond_angles_degrees": [101.2, 117.5, 126.0], "iao_charge": -0.17, "iao_charge_in_the_clean_stack": -0.71}, {"atom": "La19", "bonds_angstrom": {"O74": 2.397, "O184": 2.444, "O153": 2.447, "O168": 2.467, "O48": 2.529, "O131": 2.594}, "iao_charge": 1.21, "iao_charge_in_the_clean_stack": 1.16}], "new_bonds_angstrom": {"La1–N196": 2.84, "La6–O176": 2.83, "La8–O81": 2.63, "La17–O85": 2.68, "La19–O168": 2.47, "La32–O86": 3.1, "La34–O62": 2.42, "Si107–N196": 1.85, "O190–N196": 1.22}, "broken_bonds_angstrom": {"La6–O137": 3.31, "La8–O168": 3.47, "La17–O190": 3.86, "La19–O177": 3.54, "La28–O85": 3.46}, "largest_move_of_a_host_atom_angstrom": {"within 5 Å": 1.59, "beyond": 0.83}, "localised_orbitals": [{"eV": 1.36, "spin": "up", "filling": 0.0, "share_on_the_near_atoms": 0.98, "largest_shares": {"N196": 0.51, "O190": 0.33}}, {"eV": 1.38, "spin": "down", "filling": 0.0, "share_on_the_near_atoms": 0.98, "largest_shares": {"N196": 0.5, "O190": 0.34}}], "included_correction_for_periodic_images_eV": 0.28}, {"charge": "+2", "net_spin_moment_mu_B": 1, "atoms": [{"atom": "N196", "bonds_angstrom": {"O190": 1.333, "Si107": 1.765, "La1": 2.726}, "bond_angles_degrees": [105.0, 117.9, 136.4], "iao_charge": -0.41}, {"atom": "O190", "bonds_angstrom": {"N196": 1.333, "La34": 2.525, "La5": 2.729}, "bond_angles_degrees": [88.2, 123.2, 127.6], "iao_charge_in_the_clean_stack": -0.71}, {"atom": "La8", "bonds_angstrom": {"O132": 2.309, "O66": 2.333, "O153": 2.358, "O178": 2.595, "O81": 2.638, "O56": 2.685}, "iao_charge": 1.11, "iao_charge_in_the_clean_stack": 1.1}, {"atom": "O168", "bonds_angstrom": {"La12": 2.299, "La19": 2.491, "La3": 2.547, "La11": 2.728}, "bond_angles_degrees": [91.4, 91.6, 104.4, 110.8, 120.9, 131.0], "iao_charge": -0.75, "iao_charge_in_the_clean_stack": -0.77}, {"atom": "La17", "bonds_angstrom": {"O146": 2.302, "O142": 2.314, "O153": 2.332, "O48": 2.358, "O54": 2.556}, "iao_charge": 1.09, "iao_charge_in_the_clean_stack": 1.1}, {"atom": "La19", "bonds_angstrom": {"O74": 2.393, "O184": 2.41, "O153": 2.431, "O48": 2.474, "O168": 2.491, "O131": 2.651}, "iao_charge_in_the_clean_stack": 1.16}, {"atom": "O177", "bonds_angstrom": {"La7": 2.168, "La4": 2.356, "La28": 2.501}, "bond_angles_degrees": [92.3, 121.1, 137.5], "iao_charge_in_the_clean_stack": -0.7}], "new_bonds_angstrom": {"La1–N196": 2.73, "La8–O81": 2.64, "La19–O168": 2.49, "La34–O62": 2.51, "Si107–N196": 1.77, "O190–N196": 1.33}, "broken_bonds_angstrom": {"La8–O168": 3.51, "La17–O190": 3.61, "La19–O177": 3.41}, "largest_move_of_a_host_atom_angstrom": {"within 5 Å": 1.41, "beyond": 0.6}, "hirshfeld_spins": {"N196": 0.52, "O190": 0.33}, "hyperfine_couplings_MHz": [{"atom": "O190", "isotope": "O-17", "isotropic": -35.0, "principal_values": [-154.7, 23.1, 26.7]}, {"atom": "N196", "isotope": "N-14", "isotropic": 24.6, "principal_values": [-6.7, -5.4, 86.0]}, {"atom": "Si107", "isotope": "Si-29", "isotropic": 24.6, "principal_values": [21.6, 25.6, 26.5]}, {"atom": "La34", "isotope": "La-139", "isotropic": -15.5, "principal_values": [-20.4, -18.4, -7.7]}], "localised_orbitals": [{"eV": 2.79, "spin": "down", "filling": 0.0, "share_on_the_near_atoms": 0.96, "largest_shares": {"N196": 0.49, "O190": 0.29}}], "included_correction_for_periodic_images_eV": 0.1}, {"charge": "+1", "net_spin_moment_mu_B": 0, "atoms": [{"atom": "N196", "bonds_angstrom": {"O190": 1.494, "Si107": 1.707, "La1": 2.554}, "bond_angles_degrees": [98.7, 116.8, 144.4], "iao_charge": -0.66}, {"atom": "La8", "bonds_angstrom": {"O132": 2.299, "O66": 2.315, "O153": 2.326, "O81": 2.622, "O56": 2.734, "O178": 2.793, "O195": 3.054}, "iao_charge": 1.09, "iao_charge_in_the_clean_stack": 1.1}, {"atom": "O168", "bonds_angstrom": {"La12": 2.341, "La19": 2.475, "La3": 2.546, "La11": 2.669}, "bond_angles_degrees": [92.2, 93.2, 101.3, 108.1, 124.2, 131.5], "iao_charge": -0.75, "iao_charge_in_the_clean_stack": -0.77}, {"atom": "La17", "bonds_angstrom": {"O146": 2.239, "O153": 2.373, "O89": 2.414, "O48": 2.442, "O190": 2.635, "O54": 2.813}, "iao_charge_in_the_clean_stack": 1.1}, {"atom": "O142", "bonds_angstrom": {"La24": 2.285, "La31": 2.332, "La27": 2.44}, "bond_angles_degrees": [102.2, 119.0, 127.6], "iao_charge": -0.71, "iao_charge_in_the_clean_stack": -0.74}, {"atom": "La19", "bonds_angstrom": {"O184": 2.37, "O74": 2.372, "O153": 2.463, "O168": 2.475, "O48": 2.529, "O131": 2.542}, "iao_charge": 1.15, "iao_charge_in_the_clean_stack": 1.16}, {"atom": "O177", "bonds_angstrom": {"La7": 2.173, "La4": 2.343, "La28": 2.479}, "bond_angles_degrees": [92.0, 119.1, 139.2], "iao_charge_in_the_clean_stack": -0.7}, {"atom": "La24", "bonds_angstrom": {"O142": 2.285, "O131": 2.339, "O45": 2.433, "O48": 2.452, "O181": 2.739, "O187": 2.847}}], "new_bonds_angstrom": {"La1–N196": 2.55, "La5–O38": 3.02, "La8–O81": 2.62, "La17–O89": 2.41, "La19–O168": 2.48, "La34–O62": 2.48, "Si107–N196": 1.71, "O190–N196": 1.49}, "broken_bonds_angstrom": {"La8–O168": 3.36, "La17–O142": 3.35, "La19–O177": 3.41, "La24–O62": 3.7, "La33–O58": 3.27}, "largest_move_of_a_host_atom_angstrom": {"within 5 Å": 1.21}, "localised_orbitals": [{"eV": 0.65, "spin": "both", "filling": 1.0, "share_on_the_near_atoms": 0.95, "largest_shares": {"O190": 0.25}}], "included_correction_for_periodic_images_eV": 0.0}, {"charge": "0", "net_spin_moment_mu_B": 1, "atoms": [{"atom": "N196", "bonds_angstrom": {"Si107": 1.698, "La1": 2.456, "La34": 2.693}, "bond_angles_degrees": [94.9, 124.2, 137.8], "iao_charge": -0.74}], "new_bonds_angstrom": {"La1–N196": 2.46, "La34–N196": 2.69, "Si107–N196": 1.7}, "largest_move_of_a_host_atom_angstrom": {"within 5 Å": 0.12, "beyond": 0.14}, "hirshfeld_spins": {"N196": 0.77}, "hyperfine_couplings_MHz": [{"atom": "N196", "isotope": "N-14", "isotropic": 20.9, "principal_values": [-17.9, -16.1, 96.9]}, {"atom": "Si107", "isotope": "Si-29", "isotropic": 38.3, "principal_values": [34.4, 39.3, 41.2]}, {"atom": "La34", "isotope": "La-139", "isotropic": -20.1, "principal_values": [-22.8, -20.5, -17.0]}, {"atom": "La1", "isotope": "La-139", "isotropic": 7.7, "principal_values": [-0.6, 1.5, 22.2]}], "localised_orbitals": [{"eV": 0.0, "spin": "down", "filling": 1.0, "share_on_the_near_atoms": 0.48, "largest_shares": {"N196": 0.3, "O89": 0.08, "O73": 0.07, "O178": 0.05}}, {"eV": 2.61, "spin": "down", "filling": 0.0, "share_on_the_near_atoms": 0.97, "largest_shares": {"N196": 0.71}}], "included_correction_for_periodic_images_eV": 0.0}, {"charge": "−1", "net_spin_moment_mu_B": 0, "atoms": [{"atom": "N196", "bonds_angstrom": {"Si107": 1.636, "La1": 2.29, "La34": 2.467}, "bond_angles_degrees": [97.9, 118.0, 136.9], "iao_charge": -1.01}], "new_bonds_angstrom": {"La1–N196": 2.29, "La34–N196": 2.47, "Si107–N196": 1.64}, "largest_move_of_a_host_atom_angstrom": {"within 5 Å": 0.2, "beyond": 0.16}, "localised_orbitals": [{"eV": 0.71, "spin": "both", "filling": 1.0, "share_on_the_near_atoms": 0.89, "largest_shares": {"N196": 0.64}}, {"eV": 0.84, "spin": "both", "filling": 1.0, "share_on_the_near_atoms": 0.95, "largest_shares": {"N196": 0.66}}], "included_correction_for_periodic_images_eV": 0.05, "near_atoms_angstrom": {"N196": [0.16, 0.03, -0.15], "Si107": [-0.07, 0.94, 1.18], "La1": [1.53, -1.7, -0.78], "La34": [-1.81, -0.6, -1.49], "O38": [-1.53, 1.93], "O185": [0.89, 2.27], "O180": [-0.25, 2.59, 0.96], "O126": [0.35, -1.48, -2.73], "O190": [-2.26, 1.76, -1.52], "O157": [0.85, -2.89, 1.44], "Si102": [-2.81, -0.32, 1.98], "O63": [-3.31, -0.86, 0.56], "O166": [1.66, 3.06, -0.87], "Si94": [0.48, 3.71, 0.01], "O167": [3.65, -0.7, -1.04], "O45": [-1.68, -3.24, -1.35], "Si101": [1.83, 0.0, 3.45]}}], "higher_forms_with_the_passivant": {"charge +3": {"HSE06": [{"eV_higher": -0.01, "net_spin_moment_mu_B": 2, "new_bonds_angstrom": {"La1–N196": 2.84, "La6–O176": 2.86, "La8–O81": 2.61, "La17–O85": 2.67, "La19–O168": 2.46, "La32–O86": 3.1, "La34–O62": 2.41, "Si107–N196": 1.85, "O190–N196": 1.22}, "broken_bonds_angstrom": {"La6–O137": 3.28, "La8–O168": 3.46, "La17–O190": 3.69, "La19–O177": 3.55, "La28–O85": 3.49}}]}, "charge +2": {"r²SCAN": [{"eV_higher": 0.04, "net_spin_moment_mu_B": 1, "new_bonds_angstrom": {"La1–N196": 2.77, "La8–O81": 2.7, "La17–O89": 2.62, "Si107–N196": 1.78, "O190–N196": 1.36}, "broken_bonds_angstrom": {"La8–O168": 3.33, "La19–O177": 3.33, "La24–O62": 3.5}}, {"eV_higher": 0.64, "net_spin_moment_mu_B": 1, "new_bonds_angstrom": {"La1–O38": 2.44, "La7–O166": 2.95, "La8–O81": 2.84, "La25–O38": 2.54, "Si102–N196": 1.83, "Si107–N196": 1.81, "O190–N196": 1.34}, "broken_bonds_angstrom": {"La8–O168": 3.29, "La17–O190": 4.09, "La19–O177": 3.18, "O38–Si102": 4.48}}, {"eV_higher": 0.86, "net_spin_moment_mu_B": 1, "new_bonds_angstrom": {"La1–O190": 2.62, "La1–N196": 2.91, "La5–O78": 3.07, "La8–O81": 2.79, "La25–N196": 2.9, "Si107–O190": 1.59, "Si107–N196": 1.78, "O185–N196": 1.37}, "broken_bonds_angstrom": {"La5–O190": 4.02, "La8–O168": 3.39, "La17–O190": 4.58, "La19–O177": 3.32, "Si107–O185": 2.67}}]}, "charge +1": {"r²SCAN": [{"eV_higher": 0.29, "net_spin_moment_mu_B": 0, "new_bonds_angstrom": {"La1–N196": 2.58, "La8–O81": 2.85, "La17–O89": 2.55, "La25–O185": 2.72, "La25–N196": 2.66, "Si107–O190": 1.62, "Si107–N196": 1.72, "O185–N196": 1.51}, "broken_bonds_angstrom": {"La8–O168": 3.21, "La19–O177": 3.18, "La24–O62": 3.47, "Si107–O185": 2.55}}]}, "charge 0": {"HSE06": [{"eV_higher": 0.04, "net_spin_moment_mu_B": 1, "new_bonds_angstrom": {"La1–N196": 2.44, "La17–O89": 2.61, "La19–O168": 2.66, "La25–N196": 2.75, "La34–O62": 2.47, "Si107–N196": 1.7}, "broken_bonds_angstrom": {"La24–O62": 3.44}}], "r²SCAN": [{"eV_higher": 0.18, "net_spin_moment_mu_B": 1, "new_bonds_angstrom": {"La1–N196": 2.42, "La5–O78": 3.05, "La7–O166": 2.9, "La17–O89": 2.64, "La25–O185": 2.4, "La25–N196": 2.63, "Si107–N196": 1.68}, "broken_bonds_angstrom": {"La24–O62": 3.3, "La25–O186": 3.25, "Si107–O185": 3.0}}]}, "charge −1": {"r²SCAN": [{"eV_higher": 0.08, "net_spin_moment_mu_B": 0, "new_bonds_angstrom": {"La1–N196": 2.3, "La7–O166": 2.82, "La25–N196": 2.47, "Si107–N196": 1.64}}, {"eV_higher": 0.45, "net_spin_moment_mu_B": 0, "new_bonds_angstrom": {"La1–N196": 2.27, "La5–O78": 3.12, "La7–O166": 2.77, "La17–O89": 2.65, "La25–O185": 2.32, "La25–N196": 2.47, "Si107–O190": 1.68, "Si107–N196": 1.64}, "broken_bonds_angstrom": {"La24–O62": 3.34, "La25–O186": 3.36, "Si107–O185": 3.31}}]}}, "charges_tried_and_not_held_with_the_passivant": {"HSE06": {"+5": "the charge or a change of bonds went elsewhere in the stack"}, "r²SCAN": {"+5": "a hole lay in the stack's own filled states, wholly or in part", "+3": "a hole lay in the stack's own filled states, wholly or in part"}}, "run_times": ["r²SCAN relaxation in our DFT code, 30 runs (194 to 195 atoms): 94 to 1,774 s each on 16 vCPUs (AMD EPYC, AMD EPYC 9755, Intel Xeon).", "search of the defect's forms with the learned potential PET-MAD, 4 runs (194 to 195 atoms): 152 to 217 s each on 16 vCPUs (AMD EPYC, Intel Xeon).", "r²SCAN single point with a search for lower states in our DFT code, 4 runs (194 to 195 atoms): 114 to 446 s each on 16 vCPUs (AMD EPYC, Intel Xeon).", "r²SCAN rough single points on the proposed forms in our DFT code, 8 runs (194 to 195 atoms): 55 to 204 s each on 16 vCPUs (AMD EPYC, AMD EPYC 9755, Intel Xeon, Intel Xeon 6975P-C).", "relaxations with a learned potential, and not DFT, 16 runs (194 to 195 atoms): 6 to 26 s each on one shared H100.", "HSE06 relaxation in our DFT code, 8 runs (194 to 195 atoms): 438 to 4,855 s each on 16 vCPUs (AMD EPYC, Intel Xeon).", "HSE06 single point with a search for lower states in our DFT code (195 atoms): 28 s on one H200.", "HSE06 single point with a search for lower states in our DFT code, 3 runs (194 atoms): 444 to 678 s each on 32 vCPUs (AMD EPYC).", "r²SCAN relaxation in our DFT code, 29 runs (195 atoms): 13 to 33 s each on one H100.", "r²SCAN single point with a search for lower states in our DFT code, 6 runs (195 atoms): 12 to 59 s each on one H100.", "HSE06 relaxation in our DFT code, 14 runs (195 atoms): 12 to 57 s each on one H100.", "HSE06 single point with a search for lower states in our DFT code, 5 runs (195 atoms): 30 to 53 s each on one H100.", "HISS single point with a search for lower states in our DFT code, 3 runs (194 atoms): 449 to 747 s each on 32 vCPUs (AMD EPYC, Intel Xeon).", "HISS single point with a search for lower states in our DFT code (195 atoms): 43 s on one H200.", "TASK single point with a search for lower states in our DFT code, 4 runs (194 to 195 atoms): 116 to 466 s each on 16 vCPUs (AMD EPYC, Intel Xeon).", "HISS single point with a search for lower states in our DFT code, 5 runs (195 atoms): 44 to 72 s each on one H100.", "TASK single point with a search for lower states in our DFT code, 5 runs (195 atoms): 12 to 49 s each on one H100."]}